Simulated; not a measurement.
{"formula": "BaV13O18", "space_group": "P1", "property": "Bader charges", "method": {"name": "r²SCAN+U (U = 1 eV on V), with Bader's analysis of the density", "program": "our DFT code", "known_error": "In our tests on over 100 crystals, our DFT code's and VASP's mean charges of an element differed by 0.01 e in the median, and by about 0.3 e at most, in perchlorates, where our DFT code's match a calculation with all the electrons."}, "notes": ["Sites are numbered by element in the order of the structure's list, and are given only where an element's atoms differ by 0.05 e or more.", "A Bader charge is not an oxidation state: in a salt it's usually smaller, and in an alloy it also counts how the atoms share the space.", "Our own script averages the atoms' charges, and gives any maximum of the density on a bond between two like atoms of a non-metal or metalloid to those atoms.", "The remaining notes are on the crystal's structure and ground state.", "In our tests on oxides, the gap in r²SCAN with a U missed measured ones by 0.5 eV on average, and was about as often too wide as too narrow.", "r²SCAN+U can choose the wrong magnetic order, or give one to a crystal that really has none.", "With a U, an order of the d orbitals can distort a crystal far more than it really does."], "caution": "The crystal's structure or ground state is in some doubt; see the notes after the results.", "values": {"mean_charges_e": {"Ba": 1.66, "V": 1.76, "O": -1.36}, "charges_of_unlike_sites_e": {"V1": 1.71, "V2": 1.72, "V3": 1.87, "V4": 1.69, "V5": 1.86, "V6": 1.7, "V7": 1.77, "V8": 1.73, "V9": 1.67, "V10": 1.84, "V11": 1.87, "V12": 1.63, "V13": 1.76}, "mean_basin_volumes_Å3": {"Ba": 24.3, "V": 8.3, "O": 11.9}}, "structure": {"cell": {"a": 7.205, "b": 7.786, "c": 7.819, "alpha": 110.62, "beta": 107.99, "gamma": 107.72}, "sites": [["Ba", "1a", 0, 0, 0], ["V", "1a", 0.0744, 0.5134, 0.1891], ["V", "1a", 0.1263, 0.19, 0.6779], ["V", "1a", 0.2405, 0.5766, 0.6335], ["V", "1a", 0.3342, 0.9506, 0.573], ["V", "1a", 0.4002, 0.6309, 0.0528], ["V", "1a", 0.4379, 0.3215, 0.5112], ["V", "1a", 0.4988, 0.0067, 0.9941], ["V", "1a", 0.5608, 0.6785, 0.4842], ["V", "1a", 0.6001, 0.3535, 0.9405], ["V", "1a", 0.6676, 0.0575, 0.4292], ["V", "1a", 0.7667, 0.4245, 0.3627], ["V", "1a", 0.8732, 0.802, 0.3085], ["V", "1a", 0.9227, 0.4863, 0.8046], ["O", "1a", 0.0508, 0.669, 0.4512], ["O", "1a", 0.114, 0.3774, 0.9379], ["O", "1a", 0.1626, 0.0625, 0.4214], ["O", "1a", 0.2259, 0.7314, 0.8948], ["O", "1a", 0.2605, 0.4352, 0.3748], ["O", "1a", 0.3096, 0.0967, 0.835], ["O", "1a", 0.3832, 0.7844, 0.3257], ["O", "1a", 0.4084, 0.4561, 0.7835], ["O", "1a", 0.499, 0.8293, 0.7221], ["O", "1a", 0.5027, 0.1727, 0.2737], ["O", "1a", 0.5881, 0.5374, 0.2092], ["O", "1a", 0.6195, 0.2157, 0.667], ["O", "1a", 0.665, 0.8994, 0.1631], ["O", "1a", 0.742, 0.5654, 0.6185], ["O", "1a", 0.7855, 0.2624, 0.1064], ["O", "1a", 0.8269, 0.9375, 0.566], ["O", "1a", 0.8819, 0.6208, 0.0478], ["O", "1a", 0.9561, 0.3322, 0.5469]], "relaxed_in": "r²SCAN+U (U = 1 eV on V)", "starting_structure": "a measured one from the Crystallography Open Database"}, "ground_state": {"method": "r²SCAN+U", "program": "our DFT code", "energy_above_hull_meV_per_atom": 2, "magnetic_order": "ferrimagnetic", "kind_of_order_is_decided_in_this_method": false}, "notes_on_the_results": {"notes": ["The remaining notes are on the crystal's structure and ground state.", "Its volume ends 7% larger than in the measured structure from which it began, which is beyond the usual error.", "The crystal's relaxation began in space group R-3 with 32 atoms in the primitive cell, and didn't keep that symmetry.", "The magnetic order is undecided, since the runs disagree on how the lowest states rank."]}, "run_times": {"this_property": ["Our DFT code, r²SCAN+U single point with Bader charges (32 atoms, 5×5×5 k-mesh, spin-polarised): 6.5 min on 16 vCPUs (AMD EPYC)."]}}